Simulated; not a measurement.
{"formula": "K2PaU3O12", "space_group": "R-3m", "property": "relaxed structure and formation energy", "method": {"name": "r²SCAN", "program": "dft", "known_error": "On compounds of Pa to Cm in our tests, with or without rVV10, it missed over 50 measured formation enthalpies by 0.07 to 0.08 eV per atom and 147 volumes by 2.2% on average. Its competing phases and elements may have used any of our builds. Put on one zero, their energies agreed within 0.13 meV per atom in nine of ten, but about one magnetic run in fifty ended in another state."}, "notes": ["A learned potential took the relaxation's first steps, and DFT finished it. No distortion of lower symmetry was looked for, except any that an order of spins or orbitals brings, so the crystal may be unstable against one.", "The values with spin–orbit coupling rest on a further run, with no atom moved and the spins started along c. All the others leave it out. With Pa to Cm we haven't tested the coupling's effect on the formation energy against measurement, and it can differ much between functionals and between programs.", "The hull is built from a list of measured and predicted phases of these elements, in the same method. Most of those were relaxed by a learned potential and then loosely by DFT, which in a few left the potential's cell as it was.", "In our tests the cohesive energies of Th to Cm missed by up to 1 eV per atom.", "The states at the Fermi level are averaged over about 0.1 eV.", "A label such as O1 counts that element's sites, in the structure's order.", "The formation energy is relative to bcc K, tetragonal Pa, α-U and O₂ molecules.", "Our list of phases has no other structure of this formula, so none was compared.", "Few compounds of Pa have been made, so a missing competing phase is likelier than usual.", "Protactinium and uranium have no stable isotopes, so this crystal is radioactive.", "r²SCAN can give a metal moments that are too large, or that the real one lacks, and can choose the wrong order."], "caution": "Some of these results are doubtful; see the notes after them.", "structure": {"cell": {"a": 7.955, "c": 19.5}, "sites": [["K", "6c", 0, 0, 0.3203], ["Pa", "3a", 0, 0, 0], ["U", "9d", 0.5, 0, 0.5], ["O", "18h", 0.1216, 0.8784, 0.1898], ["O", "18h", 0.1303, 0.8697, 0.9369]], "relaxed_in": "r²SCAN", "before_relaxation": {"source": "a calculated one from the Alexandria database", "space_group": "R-3m", "cell": {"a": 7.998, "c": 19.579}, "sites": [["K", "6c", 0, 0, 0.3237], ["Pa", "3a", 0, 0, 0], ["U", "9d", 0.5, 0, 0.5], ["O", "18h", 0.122, 0.878, 0.1894], ["O", "18h", 0.1304, 0.8696, 0.9371]]}}, "values": {"formation_energy_eV_per_atom": -3.232, "energy_above_hull_meV_per_atom": 83, "cohesive_energy_eV_per_atom": 6.49, "band_gap_eV": 0.0, "states_at_fermi_level_per_eV_per_atom": 0.61, "unenhanced_sommerfeld_coefficient_mJ_per_K2_per_mol_of_atoms": 1.44, "density_g_per_cm3": 5.67, "volume_Å3_per_atom": 19.79, "magnetic_order": "ferromagnetic", "kind_of_order_is_decided_in_this_method": false, "net_moment_μB_per_formula_unit": 1.0, "formation_energy_with_spin_orbit_eV_per_atom": -3.281, "band_gap_with_spin_orbit_eV": 0.0, "states_at_fermi_level_with_spin_orbit_per_eV_per_atom": 0.47, "dimensions_of_bonding": 3, "is_polar": false, "nearest_neighbours_Å": {"U–O": 2.08, "Pa–O": 2.18, "K–O": 2.96}, "neighbours": {"K": "6 O (3 at 2.96 and 3 at 3.05 Å)", "Pa": "6 O at 2.18 Å [PaO₆ octahedron]", "U": "6 O (2 at 2.08 and 4 at 2.11 Å) [UO₆ octahedron]", "O1": "2 U at 2.11 Å (142° apart) and 1 K at 3.05 Å", "O2": "1 U at 2.08 Å, 1 Pa at 2.18 Å and 1 K at 2.96 Å"}, "shortest_distances_of_other_pairs_Å": {"K–U": 3.77, "U–U": 3.98, "Pa–U": 3.98}, "lowest_mixture_of_other_formulas": [{"formula": "K2U2O7", "space_group": "Imma", "share_of_atoms": 0.554, "formation_energy_eV_per_atom": -3.077, "structure_is_by_analogy": true}, {"formula": "Pa2O5", "space_group": "R-3m", "share_of_atoms": 0.194, "formation_energy_eV_per_atom": -3.848, "structure_is_from": "our own calculations"}, {"formula": "U13O34", "space_group": "Amm2", "share_of_atoms": 0.163, "formation_energy_eV_per_atom": -3.469, "structure_is_from": "the Materials Project"}, {"formula": "K2U4O11", "space_group": "R-3c", "share_of_atoms": 0.088, "formation_energy_eV_per_atom": -3.354, "structure_is_by_analogy": true}], "energy_above_that_mixture_meV_per_atom": 83}, "notes_on_the_results": {"notes": ["Through its 6 O, Pa shares corners with 6 U. Through its 6 O, U shares corners with 2 Pa and 4 U (U–O–U 142°). That count leaves out K.", "The magnetic order is undecided, since the lowest states are too close to rank with confidence.", "Any gap is under 0.05 eV. Its Fermi level lies less than 0.1 eV above a gap of about 1.9 eV, with 1 electron between them for every 18 atoms, and less than 0.1 eV below a gap of about 0.7 eV, with 2 holes between them for every 18 atoms. r²SCAN puts the filled 5f levels of protactinium and uranium too high and the empty ones too low, which can close a gap, and then makes its magnetic order unreliable. Such salts are usually insulators, so the real crystal may well have a gap.", "With spin–orbit coupling any gap is at most 0.04 eV."]}, "run_times": {"relaxation_and_ground_state": ["The learned potential PET-OMat, first guess at the structure, which DFT may not use (18 atoms): 7 s on 4 vCPUs (AMD EPYC).", "r²SCAN single point, 2 runs (18 atoms): 22 s (108 k-points, light settings) and 33 s (3×3×3 k-mesh, spin-polarised) on 4 vCPUs (Intel Xeon).", "r²SCAN single point, 11 runs (spin-polarised): from 7 s (18 atoms, 98 k-points, light settings) to 2.5 min (36 atoms, 54 k-points, light settings) on 16 vCPUs, summing to 9.6 min.", "r²SCAN relaxation (18 atoms, 5×5×5 k-mesh, spin-polarised, 5 steps): 2.1 min on 16 vCPUs (Intel Xeon).", "r²SCAN single point with band energies, 3 runs (18 atoms, 400 k-points, spin-polarised): from 27 s (bands at 22 k-points) to 51 s (bands at 91 k-points) on 16 vCPUs (Intel Xeon), summing to 1.9 min.", "r²SCAN single point with density of states (18 atoms, 4×4×4 k-mesh, 8×8×8 k-mesh for the density of states, spin-polarised): 32 s on 16 vCPUs (Intel Xeon).", "r²SCAN+SOC single point with density of states (18 atoms, 4×4×4 k-mesh, 8×8×8 k-mesh for the density of states): 3.2 min on 16 vCPUs (AMD EPYC).", "r²SCAN+SOC single point with band energies (18 atoms, 4×4×4 k-mesh, bands at 13 k-points): 37 s on 16 vCPUs (Intel Xeon).", "Together these used 4.9 vCPU-hours."]}}